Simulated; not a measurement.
{"formula": "DyZnPO", "space_group": "R-3m", "property": "effective masses", "method": {"name": "r²SCAN without spin–orbit coupling or phonons, as the bare bands' conductivity masses, averaged over each edge's carriers at 300 K", "program": "Our DFT code and BoltzTraP2 26.3.1", "known_error": "We have no test with 4f electrons in the core, and in our tests against HSE06 with spin–orbit coupling, r²SCAN's mean masses were 8% off for the electrons of 12 semiconductors and 13% off for the holes of nine, which were mostly too light."}, "notes": ["A carrier's mass is the harmonic mean over directions.", "The distance to the next band is the least at one k-point, among the states within 0.1 eV of the edge.", "Real 4f levels, which are left out, can lie within the gap, and then take the place of a band edge.", "Coordinates of k are in the reciprocal axes of the conventional cell.", "The remaining notes are on the crystal's structure and ground state.", "Dy is calculated as trivalent, with its 4f electrons held in the core, so their moment and levels are left out. Its PAW file is pslibrary's, regenerated with an added f projector that was set by agreement with VASP.", "The gap in r²SCAN is typically 20 to 30% too narrow, by our tests."], "caution": "The crystal's structure or ground state is in some doubt; see the notes after the results.", "structure": {"cell": {"a": 3.869, "c": 30.236}, "sites": [["Dy", "6c", 0, 0, 0.1203], ["Zn", "6c", 0, 0, 0.3037], ["P", "6c", 0, 0, 0.3879], ["O", "6c", 0, 0, 0.1945]], "relaxed_in": "r²SCAN", "starting_structure": "a calculated one from the Materials Project"}, "values": {"electron_mass_mₑ": 0.74, "electron_masses_by_direction_mₑ": {"in the ab plane": 0.68, "along c": 0.91}, "electron_density_of_states_mass_mₑ": 1.6, "effective_density_of_conduction_states_at_300_K_per_cm3": 5.2e+19, "conduction_bottom_at": "Γ", "distance_to_the_next_conduction_band_eV": 0.46, "hole_mass_mₑ": 0.48, "hole_masses_by_direction_mₑ": {"in the ab plane": 0.33, "along c": 4.2}, "hole_density_of_states_mass_mₑ": 1.3, "effective_density_of_valence_states_at_300_K_per_cm3": 3.7e+19, "valence_top_at": "zone-boundary point k = (0, 0, 1.5)", "distance_to_the_next_valence_band_eV": 0.0}, "ground_state": {"method": "r²SCAN", "program": "our DFT code", "energy_above_hull_meV_per_atom": 0, "magnetic_order_without_4f_moments": "none"}, "notes_on_the_results": {"notes": ["Two bands meet at the valence top.", "The remaining notes are on the crystal's structure and ground state.", "Learned potentials relaxed some other structures of this formula and put them higher, and DFT didn't calculate them, so one may still be lower."]}, "run_times": {"this_property": ["Our DFT code, r²SCAN single point with band energies, 3 runs (8 atoms, 100 k-points): from 7 s (bands at 49 k-points) to 13 s (bands at 190 k-points) on 4 vCPUs (AMD EPYC), summing to 27 s.", "Our DFT code, r²SCAN single point with band energies, 4 runs (8 atoms, 100 k-points): from 6 s (bands at 221 k-points) to 9 s (bands at 320 k-points) on 16 vCPUs (AMD EPYC), summing to 30 s.", "BoltzTraP2, band interpolation and Boltzmann transport (8 atoms, 3 bands, 674 irreducible k-points): 29 s on 4 vCPUs (Intel Xeon).", "Together these used 12 vCPU-minutes."]}}